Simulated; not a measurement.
{"material": "amorphous SiO₂/largely crystalline HfO₂ with an oxide layer of 50% Ga and 50% Po", "family": "dipole layers between amorphous silica and largely crystalline hafnia", "design": {"dopant": "Ga", "codopant": "Po", "share": 50}, "added_cations_1e14_per_cm2": {"Ga": 3.63, "Po": 3.63}, "method": "Learned potentials made this structure. NEP89 quenched the two films, and PET-MAD relaxed them, and then, with every mass set to 25 u, melted the middle of the stack at 5000 K, held it at 3200 K for 4.5 ps, cooled it to 1400 K in 9 ps and then to 100 K, and relaxed it. r²SCAN at 500 eV (PAW, Γ point, dipole correction) then relaxed it for up to 12 steps, towards 0.12 eV/Å. Atoms tagged 0 stayed where the potentials put them, and those tagged 2 moved as one body. The undoped stacks' and crystalline oxides' values were calculated beforehand in the DFT code, with the same PAW files. A threshold shift is the vacuum step of a blank, which is the same stack with a layer of HfO₂, less this stack's.", "check_against_measurements": "This method missed its check: for six elements, differences between mean shifts were 0.32 V off, where 0.25 was allowed and predicting no change gives 0.44. That supports a large change's direction, and not its size. The other quantities are unchecked. No measured shift was compared for Ga. No measured shift was compared for Po.", "limits": "There is no silicon channel, gate metal or fixed charge, and the layer was put at the interface by hand. The potentials have no explicit long-range electrostatics. PET-MAD's energies favour large dipoles more than r²SCAN's do, so it probably exaggerates differences between layers. The slab's free faces can set its gap. The melt's height is fixed by an assumed volume for each oxide, which the added thickness mostly repeats.", "note": "This is one small glass. Its step scatters from glass to glass by 0.6 to 1.2 V, depending on the layer, so only the mean of many is a prediction. A state's shares are as the DFT code divides it among the atoms, and another division would give other shares.", "zero_of_the_shifts": "The blank only adds HfO₂ to HfO₂, which should shift nothing, yet its vacuum step lies 0.26 ± 0.05 V from that of the stack with no layer, for an unknown cause. So the zero of these shifts is unsure by about that much, and those from the blank were mostly more negative than the measured ones.", "threshold_shift_of_all_cells_V": {"mean": -0.516, "standard_error": 0.066, "cells": 127, "mean_from_the_stack_with_no_layer": -0.252}, "r2SCAN": {"vacuum_step_hafnia_less_silica_eV": -1.405, "slab_gap_eV": 3.237, "highest_filled_state_shares": {"Si": 0.02, "O": 0.96, "Hf": 0.0, "Po": 0.01, "Ga": 0.01}, "lowest_empty_state_shares": {"Si": 0.02, "O": 0.46, "Hf": 0.03, "Po": 0.46, "Ga": 0.04}, "threshold_shift_V": 0.139, "largest_force_left_eV_per_angstrom": 0.098, "dopants": {"Ga": {"effective_coordination_number": 4.3, "oxygen_bond_angstrom": 1.887, "share_of_its_oxygens_on_Si": 0.25, "share_of_its_oxygens_on_Hf": 0.56}, "Po": {"effective_coordination_number": 3.3, "oxygen_bond_angstrom": 2.051, "share_of_its_oxygens_on_Si": 0.23, "share_of_its_oxygens_on_Hf": 0.54}}, "Si_O_Si_bridges": 39, "oxygens_on_one_Si": 18, "O_O_bonds": 0}, "structure_from_the_learned_potentials": {"cell_angstrom": [10.5, 10.5, 29.0], "elements": "Si O Si O O O O O O Si O O Si O O O Si O O O Si O O O Si O O O O O Si O Si Si Si Si Si Si O O O O O Si Si O O O Si O O Si O Si Si O O Si O Si O O O O Si O O O O O Si O O O O Hf O O O O Hf O O Hf O Hf Hf O O O O O Hf O Hf O Hf O Hf Hf Hf O Hf O Hf O Hf O Hf O O Hf O O Hf O Hf O O O O O O Hf Hf Hf Hf O O O O Hf O O O O O O O O O Hf O O O O O O O O O Po O Ga Po O O Ga Po Ga Po O O O Ga O", "tags": "1101011001111011100000001111101011110001110010010010100110011011100100011222211212221212111121121112121222112221121122111211122112222222111122121111111111111111111111", "positions_angstrom": [[7.955, 1.821, 11.952], [5.07, 5.005, 11.897], [9.562, 9.841, 6.453], [10.395, 9.036, 11.744], [8.583, 8.67, 5.845], [4.131, 4.012, 14.544], [6.685, 2.349, 12.871], [3.155, 3.699, 8.008], [9.185, 4.072, 5.748], [0.078, 3.456, 15.387], [3.048, 0.8, 9.604], [8.248, 0.236, 12.193], [7.543, 7.512, 9.682], [2.905, 9.26, 7.741], [2.546, 8.805, 10.505], [5.642, 3.586, 9.648], [2.418, 9.856, 9.213], [1.441, 1.63, 7.444], [7.373, 2.01, 5.928], [2.531, 6.176, 7.458], [7.741, 3.559, 6.379], [5.068, 5.57, 7.738], [2.299, 7.861, 5.518], [6.284, 1.317, 8.199], [2.458, 1.949, 10.629], [1.389, 2.862, 9.747], [10.048, 5.793, 12.786], [3.663, 2.896, 11.124], [2.471, 6.092, 17.399], [8.574, 0.166, 7.47], [4.33, 8.104, 14.273], [7.752, 3.458, 8.035], [0.88, 8.643, 10.53], [6.803, 2.615, 9.088], [4.504, 4.179, 10.646], [6.276, 6.878, 16.294], [7.122, 0.737, 6.943], [2.515, 6.272, 5.841], [0.587, 4.054, 7.464], [7.983, 0.284, 16.411], [5.916, 6.789, 17.881], [3.641, 5.337, 9.876], [2.121, 0.061, 5.54], [1.067, 1.28, 5.875], [5.855, 6.437, 12.004], [4.037, 5.784, 5.364], [10.129, 0.573, 5.541], [0.762, 9.809, 9.368], [3.575, 5.255, 8.292], [0.416, 9.106, 6.965], [2.743, 8.338, 14.322], [7.108, 8.424, 6.544], [9.354, 2.557, 12.31], [5.492, 5.781, 6.178], [1.964, 9.177, 6.415], [8.144, 8.804, 10.465], [5.104, 9.401, 14.827], [1.657, 3.068, 8.18], [7.347, 8.009, 8.104], [9.353, 1.153, 16.558], [6.179, 7.099, 10.543], [6.373, 9.893, 6.385], [1.692, 4.99, 11.67], [9.413, 2.315, 15.439], [8.761, 9.225, 11.905], [0.985, 2.749, 5.166], [1.237, 5.369, 5.292], [7.625, 2.099, 10.381], [6.233, 7.219, 5.912], [6.572, 4.59, 5.852], [0.334, 4.105, 5.863], [7.162, 5.924, 12.804], [2.506, 8.476, 19.074], [2.394, 8.282, 22.014], [0.631, 3.348, 23.829], [4.142, 7.168, 22.3], [5.888, 5.761, 21.815], [0.398, 2.15, 20.216], [4.079, 1.581, 20.23], [7.647, 0.541, 23.766], [5.806, 0.755, 19.599], [4.138, 3.352, 23.827], [0.637, 0.539, 23.771], [4.136, 1.917, 22.302], [9.123, 6.886, 17.708], [0.642, 7.165, 22.307], [9.056, 5.922, 19.464], [7.634, 3.351, 23.825], [6.515, 9.627, 18.403], [7.662, 1.376, 20.172], [2.576, 0.415, 15.571], [4.626, 9.558, 20.069], [9.385, 4.501, 23.402], [9.308, 9.388, 18.714], [6.029, 10.227, 16.348], [2.381, 0.505, 21.817], [9.522, 0.665, 19.712], [1.91, 5.697, 15.0], [8.602, 6.541, 14.014], [2.384, 4.5, 23.402], [2.786, 10.433, 19.779], [5.886, 3.032, 22.007], [0.504, 6.221, 16.641], [4.135, 5.792, 23.768], [0.632, 1.914, 22.3], [4.149, 8.6, 23.829], [9.052, 8.737, 16.812], [0.514, 6.996, 20.044], [5.888, 4.502, 23.396], [7.642, 8.601, 23.826], [5.893, 8.285, 22.005], [1.27, 9.53, 15.09], [0.079, 4.944, 18.398], [9.386, 5.761, 21.821], [2.476, 6.287, 19.46], [0.727, 8.226, 17.118], [9.396, 9.753, 23.398], [9.396, 8.282, 22.013], [7.629, 7.274, 20.165], [2.175, 1.355, 18.298], [0.619, 7.101, 10.089], [0.647, 8.598, 23.834], [0.871, 3.245, 13.974], [5.854, 8.02, 19.518], [1.098, 3.172, 18.671], [7.638, 1.917, 22.296], [5.895, 9.75, 23.397], [0.778, 10.104, 20.048], [7.075, 8.324, 16.151], [5.89, 0.508, 21.815], [7.634, 5.793, 23.774], [7.642, 7.168, 22.301], [4.139, 0.541, 23.77], [2.384, 3.029, 22.017], [9.391, 0.507, 21.81], [2.379, 5.756, 21.819], [9.943, 7.655, 15.227], [5.854, 2.415, 18.352], [4.269, 6.832, 20.122], [5.551, 1.612, 15.51], [0.636, 5.79, 23.779], [2.394, 9.75, 23.402], [4.494, 0.295, 17.611], [9.385, 3.035, 22.008], [8.532, 6.239, 9.81], [4.982, 4.484, 16.888], [9.887, 4.932, 15.406], [4.944, 7.457, 12.921], [9.634, 1.824, 18.0], [7.649, 4.6, 19.059], [8.327, 8.294, 13.144], [3.45, 1.81, 16.671], [7.228, 5.865, 15.511], [0.63, 8.607, 18.978], [6.078, 3.408, 14.612], [2.616, 4.254, 19.299], [1.172, 3.278, 16.578], [1.332, 5.029, 13.395], [5.621, 4.33, 18.866], [3.57, 5.381, 15.909], [10.314, 5.369, 10.726], [0.355, 0.127, 13.859], [10.354, 10.391, 16.397], [4.753, 6.935, 15.507], [0.334, 1.676, 12.922], [1.705, 1.301, 11.845]]}, "structure_after_r2SCAN": {"cell_angstrom": [10.5, 10.5, 29.0], "elements": "Si O Si O O O O O O Si O O Si O O O Si O O O Si O O O Si O O O O O Si O Si Si Si Si Si Si O O O O O Si Si O O O Si O O Si O Si Si O O Si O Si O O O O Si O O O O O Si O O O O Hf O O O O Hf O O Hf O Hf Hf O O O O O Hf O Hf O Hf O Hf Hf Hf O Hf O Hf O Hf O Hf O O Hf O O Hf O Hf O O O O O O Hf Hf Hf Hf O O O O Hf O O O O O O O O O Hf O O O O O O O O O Po O Ga Po O O Ga Po Ga Po O O O Ga O", "tags": "1101011001111011100000001111101011110001110010010010100110011011100100011222211212221212111121121112121222112221121122111211122112222222111122121111111111111111111111", "positions_angstrom": [[8.038, 1.898, 11.905], [5.151, 5.03, 11.873], [9.562, 9.841, 6.453], [10.428, 9.066, 11.705], [8.583, 8.67, 5.845], [4.309, 4.087, 14.488], [6.811, 2.468, 12.852], [3.155, 3.699, 8.008], [9.185, 4.072, 5.748], [0.216, 3.537, 15.301], [3.121, 0.84, 9.569], [8.315, 0.315, 12.164], [7.574, 7.548, 9.672], [2.905, 9.26, 7.741], [2.573, 8.853, 10.488], [5.65, 3.586, 9.633], [2.463, 9.902, 9.199], [1.441, 1.63, 7.444], [7.373, 2.01, 5.928], [2.531, 6.176, 7.458], [7.741, 3.559, 6.379], [5.068, 5.57, 7.738], [2.299, 7.861, 5.518], [6.284, 1.317, 8.199], [2.518, 1.966, 10.609], [1.412, 2.868, 9.753], [10.102, 5.866, 12.721], [3.689, 2.938, 11.139], [2.638, 6.177, 17.292], [8.574, 0.166, 7.47], [4.425, 8.166, 14.207], [7.752, 3.458, 8.035], [0.912, 8.702, 10.479], [6.805, 2.615, 9.075], [4.54, 4.206, 10.641], [6.413, 6.97, 16.208], [7.122, 0.737, 6.943], [2.515, 6.272, 5.841], [0.587, 4.054, 7.464], [8.133, 0.361, 16.303], [6.07, 6.901, 17.787], [3.669, 5.356, 9.872], [2.121, 0.061, 5.54], [1.067, 1.28, 5.875], [5.926, 6.466, 11.968], [4.037, 5.784, 5.364], [10.129, 0.573, 5.541], [0.806, 9.895, 9.346], [3.575, 5.255, 8.292], [0.416, 9.106, 6.965], [2.836, 8.368, 14.237], [7.108, 8.424, 6.544], [9.451, 2.631, 12.204], [5.492, 5.781, 6.178], [1.964, 9.177, 6.415], [8.159, 8.861, 10.442], [5.199, 9.469, 14.743], [1.657, 3.068, 8.18], [7.347, 8.009, 8.104], [9.499, 1.228, 16.46], [6.211, 7.131, 10.51], [6.373, 9.893, 6.385], [1.734, 5.093, 11.585], [9.544, 2.402, 15.352], [8.8, 9.3, 11.863], [0.985, 2.749, 5.166], [1.237, 5.369, 5.292], [7.659, 2.123, 10.347], [6.233, 7.219, 5.912], [6.572, 4.59, 5.852], [0.334, 4.105, 5.863], [7.247, 5.984, 12.769], [2.741, 8.575, 18.944], [2.64, 8.397, 21.9], [0.877, 3.464, 23.715], [4.389, 7.283, 22.187], [6.134, 5.877, 21.701], [0.632, 2.268, 20.1], [4.332, 1.703, 20.094], [7.893, 0.657, 23.652], [6.063, 0.846, 19.496], [4.385, 3.468, 23.714], [0.883, 0.655, 23.658], [4.382, 2.032, 22.189], [9.29, 6.967, 17.608], [0.889, 7.28, 22.194], [9.24, 6.008, 19.362], [7.88, 3.466, 23.711], [6.729, 9.712, 18.278], [7.907, 1.467, 20.075], [2.667, 0.383, 15.466], [4.854, 9.662, 19.977], [9.631, 4.616, 23.288], [9.52, 9.477, 18.647], [6.176, 10.308, 16.232], [2.627, 0.62, 21.704], [9.76, 0.772, 19.609], [2.047, 5.74, 14.913], [8.695, 6.645, 13.956], [2.631, 4.615, 23.289], [3.033, 10.547, 19.657], [6.132, 3.148, 21.894], [0.671, 6.299, 16.56], [4.381, 5.907, 23.655], [0.879, 2.03, 22.186], [4.395, 8.716, 23.715], [9.19, 8.826, 16.762], [0.74, 7.105, 19.928], [6.134, 4.617, 23.283], [7.888, 8.716, 23.713], [6.139, 8.4, 21.892], [1.307, 9.528, 14.955], [0.266, 5.031, 18.305], [9.632, 5.876, 21.708], [2.702, 6.419, 19.362], [0.89, 8.296, 17.023], [9.642, 9.868, 23.284], [9.642, 8.398, 21.9], [7.854, 7.382, 20.055], [2.378, 1.48, 18.183], [0.629, 7.174, 10.007], [0.893, 8.713, 23.721], [0.977, 3.321, 13.874], [6.071, 8.114, 19.418], [1.332, 3.292, 18.571], [7.884, 2.032, 22.182], [6.142, 9.865, 23.284], [1.032, 10.223, 19.916], [7.226, 8.398, 16.019], [6.136, 0.623, 21.701], [7.88, 5.909, 23.66], [7.888, 7.283, 22.188], [4.385, 0.657, 23.657], [2.63, 3.144, 21.903], [9.637, 0.623, 21.697], [2.625, 5.872, 21.705], [10.095, 7.785, 15.121], [6.163, 2.476, 18.238], [4.502, 6.921, 20.017], [5.702, 1.675, 15.399], [0.883, 5.905, 23.665], [2.64, 9.866, 23.289], [4.637, 0.356, 17.488], [9.631, 3.15, 21.895], [8.569, 6.286, 9.836], [5.128, 4.532, 16.848], [10.031, 5.015, 15.344], [5.023, 7.504, 12.862], [9.798, 1.902, 17.894], [7.813, 4.718, 18.922], [8.352, 8.385, 13.11], [3.545, 1.791, 16.487], [7.357, 5.922, 15.456], [0.859, 8.716, 18.87], [6.228, 3.48, 14.573], [2.842, 4.378, 19.184], [1.331, 3.338, 16.469], [1.417, 5.119, 13.312], [5.811, 4.339, 18.79], [3.718, 5.439, 15.832], [10.375, 5.444, 10.662], [0.377, 0.191, 13.792], [10.504, 10.465, 16.32], [4.888, 7.007, 15.432], [0.404, 1.734, 12.854], [1.782, 1.286, 11.818]]}, "run_times": ["melt and quench of 2 cells with the learned potential PET-MAD, 64 runs (166 atoms): 2,006 to 6,921 s each on 4 vCPUs (AMD EPYC, Intel Xeon).", "r²SCAN relaxation, 128 runs (166 atoms): 451 to 1,874 s each on 16 vCPUs (AMD EPYC, Intel Xeon).", "HSE06 single point, 4 runs (166 atoms): 658 to 1,834 s each on 16 vCPUs (AMD EPYC, Intel Xeon)."]}